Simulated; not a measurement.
{"formula": "Ag5PTe6", "space_group": "C2/m", "property": "band gap", "method": {"name": "HSE06, without phonons or spin–orbit coupling, but for the values that name the coupling", "program": "dft", "known_error": "In our tests HSE06 closed several narrow gaps, of up to 0.3 eV, and an optical one of 0.75 eV. A zero can also be false where the real crystal has a lower symmetry."}, "notes": ["The calculation keeps the crystal's symmetry, so it could miss a gap that needs orbitals or charges to order, or atoms to pair."], "structure": {"cell": {"a": 7.126, "b": 12.232, "c": 7.085, "beta": 110.23}, "sites": [["Ag", "2a", 0, 0, 0], ["Ag", "4g", 0, 0.3392, 0], ["Ag", "4h", 0, 0.1707, 0.5], ["P", "2d", 0, 0.5, 0.5], ["Te", "4i", 0.2457, 0, 0.725], ["Te", "8j", 0.2331, 0.3384, 0.7546]], "relaxed_in": "r²SCAN+rVV10", "starting_structure": "a calculated one from the Alexandria database"}, "values": {"band_gap_eV": 0.0, "band_gap_with_spin_orbit_eV": 0.0}, "ground_state": {"method": "r²SCAN+rVV10", "program": "dft", "energy_above_hull_meV_per_atom": 61, "band_gap_eV": 0.0, "band_gap_with_spin_orbit_eV": 0.0, "magnetic_order": "none"}, "notes_on_the_results": {"notes": ["When HSE06 is made self-consistent with spin–orbit coupling, there is still no gap."]}, "run_times": {"this_property": ["HSE06 single point with band energies (12 atoms, 63 k-points, bands at 12 k-points): 31 s on 16 vCPUs (AMD EPYC).", "HSE06 single point (12 atoms, 63 k-points): 23 s on 16 vCPUs (AMD EPYC).", "r²SCAN+SOC single point with band energies (12 atoms, 96 k-points, with a search for the band edges over many further k-points): 42 s on 16 vCPUs (AMD EPYC).", "HSE06+SOC single point with band energies (12 atoms, 63 k-points, bands at 4 k-points): 6.3 min on 32 vCPUs (Intel Xeon).", "r²SCAN single point (12 atoms, 32 k-points): 7 s on 4 vCPUs (AMD EPYC).", "r²SCAN single point (12 atoms, 288 k-points): 28 s on 16 vCPUs (Intel Xeon).", "r²SCAN single point with band energies (12 atoms, 180 k-points, bands at 230 k-points): 14 s on 16 vCPUs (AMD EPYC).", "Together these used 4.0 vCPU-hours."]}}